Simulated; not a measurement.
{"formula": "Rb3KRh2O6", "space_group": "C2/m", "property": "electric field gradients and quadrupole couplings", "method": {"name": "r²SCAN", "program": "dft", "known_error": "In our tests on 74 crystals, none a known magnet or with a U, 83 quadrupole couplings lay typically 10% from the measured ones, but small ones can be far off, and in four salts with nearly degenerate d orbitals Fe's Mössbauer splittings were mostly 1.6 to 3 times too large."}, "notes": ["The gradients are for atoms at rest. Vzz is the tensor's principal value of largest size. A coupling is the size of eQVzz/h, for the isotope's tabulated quadrupole moment Q (Stone, IAEA, INDC(NDS)-0833, 2021). A site's number counts its element's sites in the structure's order.", "The gradients are those of the magnetic state, whose order, uneven filling of the orbitals or slight distortion can give a site a gradient or an asymmetry that the structure's symmetry forbids. Where it makes a site's atoms differ, the largest is given. An NQR line leaves out the hyperfine field of that order, which would split it.", "The remaining notes are on the crystal's structure and ground state.", "r²SCAN can choose the wrong magnetic order, or give one to a crystal that really has none."], "caution": "The crystal's structure or ground state is in some doubt; see the notes after the results.", "structure": {"cell": {"a": 11.031, "b": 6.581, "c": 7.401, "beta": 101.81}, "sites": [["Rb", "2a", 0, 0, 0], ["Rb", "4i", 0.3229, 0, 0.7352], ["K", "2c", 0, 0, 0.5], ["Rh", "4i", 0.3355, 0, 0.2584], ["O", "4i", 0.1937, 0, 0.3471], ["O", "8j", 0.1047, 0.2591, 0.7783]], "relaxed_in": "r²SCAN", "starting_structure": "a calculated one from the Alexandria database"}, "values": {"sites": {"Rb1": {"Vzz_1e21_V_per_m2": -4.81, "asymmetry": 0.51, "isotope": "87Rb", "quadrupole_coupling_size_MHz": 15.5, "highest_NQR_line_MHz": 8.1}, "Rb2": {"Vzz_1e21_V_per_m2": -1.16, "asymmetry": 0.11, "isotope": "87Rb", "quadrupole_coupling_size_MHz": 3.76, "highest_NQR_line_MHz": 1.88}, "K": {"Vzz_1e21_V_per_m2": -1.28, "asymmetry": 0.44, "Vzz_axis": "at 24° to its shortest bond (to O)", "isotope": "39K", "quadrupole_coupling_size_MHz": 1.87, "highest_NQR_line_MHz": 0.963}, "Rh": {"Vzz_1e21_V_per_m2": -28.0, "asymmetry": 0.56}, "O1": {"Vzz_1e21_V_per_m2": -14.3, "asymmetry": 0.52, "isotope": "17O", "quadrupole_coupling_size_MHz": 8.87, "highest_NQR_line_MHz": 2.54}, "O2": {"Vzz_1e21_V_per_m2": 5.67, "asymmetry": 0.58, "isotope": "17O", "quadrupole_coupling_size_MHz": 3.51, "highest_NQR_line_MHz": 0.995}}}, "ground_state": {"method": "r²SCAN", "program": "dft", "energy_above_hull_meV_per_atom": 88, "magnetic_order": "antiferromagnetic", "kind_of_order_is_decided_in_this_method": false}, "notes_on_the_results": {"notes": ["The remaining notes are on the crystal's structure and ground state.", "The crystal's relaxation moved far from the starting structure.", "The crystal's relaxation began in space group P-3m1 with 12 atoms in the primitive cell, and didn't keep that symmetry.", "The magnetic order is undecided, since the lowest states are too close to rank with confidence.", "The gap depends on the order: in r²SCAN and on the same k-points, another state, with a net moment of 2.0 μB per formula unit, has a gap that is 0.10 eV narrower.", "Without a U, the gap in r²SCAN of a compound with moments on an open d shell can be several times too narrow.", "The ground state leaves out spin–orbit coupling, which is strong on Rh, and can change or remove the moments, and with them the order and any gap."]}, "run_times": {"this_property": ["r²SCAN single point with electric field gradients (12 atoms, 180 k-points, spin-polarised): 39 s on 16 vCPUs (Intel Xeon)."]}}